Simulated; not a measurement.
{"formula": "Rb2Li2USe4", "space_group": "C2/m", "property": "altermagnetism and spin splitting", "method": {"name": "r²SCAN+rVV10", "program": "dft", "known_error": "Its classing of a given order agreed with a second analysis for all 137 antiferromagnets in our tests, so it is as sure as the calculated order and structure."}, "notes": ["The values leave out spin–orbit coupling.", "The remaining notes are on the crystal's structure and ground state.", "A partly filled 5f shell has several states in r²SCAN, and a calculation can end in one that is up to 0.1 eV per atom above the lowest, with another gap and another ranking of the magnetic orders.", "The moments on uranium are the spins alone, without the orbital moment, which opposes the spin and is usually as large or larger. The real moments on uranium, and their order, may be quite different, or they may vanish.", "r²SCAN puts the filled 5f levels of uranium too high and the empty ones too low, so the real gap may be much wider than r²SCAN's.", "With spin–orbit coupling a gap in r²SCAN+rVV10 is usually too narrow, so it needn't be nearer the real one than the gap without.", "r²SCAN+rVV10 can choose the wrong magnetic order, or give one to a crystal that really has none."], "values": {"is_altermagnet": false, "largest_spin_moment_within_a_sphere_μB": 1.98}, "structure": {"cell": {"a": 15.434, "b": 4.281, "c": 7.899, "beta": 109.72}, "sites": [["Rb", "4i", 0.137, 0, 0.5631], ["Li", "4i", 0.3184, 0, 0.0125], ["U", "2a", 0, 0, 0], ["Se", "4i", 0.1935, 0, 0.166], ["Se", "4i", 0.4835, 0, 0.2308]], "relaxed_in": "r²SCAN+rVV10", "starting_structure": "a calculated one from the Alexandria database"}, "ground_state": {"method": "r²SCAN+rVV10", "program": "dft", "energy_above_hull_meV_per_atom": 0, "magnetic_order": "antiferromagnetic"}, "notes_on_the_results": {"notes": ["In the calculated order, spins are opposed in all of the U–U pairs at 4.28 Å. The real crystal's pattern can be another.", "It isn't an altermagnet, since a translation takes one spin's atoms to the other's, which makes the two spins' bands the same at every k-point. None of the orders that were searched is one."]}}